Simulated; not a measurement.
{"title": "A matched pair for the selective deposition of HfO₂: HfI₄, with SiMe₃(NMe₂) as the inhibitor, on W(110) and on Si₃N₄", "precursor": "HfI₄ [hafnium tetraiodide]", "inhibitor": "SiMe₃(NMe₂) [(dimethylamino)trimethylsilane]", "co-reactant": "H₂O [water]", "series": ["Selective deposition: each precursor, after SiMe₃(NMe₂) [(dimethylamino)trimethylsilane], on two surfaces. The first is bare W(110), and the second is amorphous Si₃N₄ with 4.3 NH₂ and 4.3 NH per nm²", "Selective deposition: HfI₄ [hafnium tetraiodide], after each inhibitor, on two surfaces. The first is bare W(110), and the second is amorphous Si₃N₄ with 4.3 NH₂ and 4.3 NH per nm²"], "method": "Plane-wave PAW DFT, on periodic slabs. Learned potentials quenched any glass and proposed the poses and paths, and r²SCAN+rVV10 refined the lowest, so it gives the structures, bond lengths and charges. The other functionals' energies are single points on those structures, with hybrids only where the slab has a gap. A lower pose or path may exist, and only a few sorts of first reaction were searched. On a layer those were up to three sorts at what is left of the surface, and one attack on the inhibitor.", "known_errors": "Such calculations failed our test of whether they predict a measured selectivity. A kinetic rule, which we fixed beforehand, turned their energies into a call of growth on one surface, on the other, or with no selectivity. It was right for 22 of 50 published cases (44%), where always saying “no selectivity” is right for 25. Of the 25 selective cases it got 6 and had 3 backwards, and it called 9 of the other 25 selective. Where all the functionals agreed it was right for 19 of 38. On 24 further cases it got 11, as does that same guess. This tests the slabs, the energies and that rule together, and says nothing of any one energy's accuracy. The simpler comparisons of rates that are given here weren't tested themselves, and neither they nor the methods' agreement should be read as a forecast of whether or where a film grows. Each surface is one small, ideal patch, which is taken to stay as it is. A rate is that of the most reactive site that was found, however scarce, so a face with few such sites can seem as reactive as one with many. Steps, grain boundaries, dirt, later reactions, the precursor's decomposition in the gas and the growth of nuclei are left out, so a ratio of first steps' rates isn't a film's selectivity. This method's transition states missed our check against measurements: r²SCAN+rVV10 put 18 of 19, mostly of small molecules on silicon and metals, lower against the gas than experiments do, and was off by 0.38 eV on average (76% of their mean size, or 3.7 decades in a rate at 250 °C), and rev-vdW-DF2 by 0.30 eV (59%). A second check judged r²SCAN+rVV10's mean errors by pass marks that we fixed beforehand. Its measurements are mostly of small molecules, and its desorptions mostly of weakly bound ones, near 200 K. The 55 free-energy barriers to desorption from metals were 22% off, mostly too high, which passes, but is no better than guessing one value for all (rev-vdW-DF2 was 30% off, mostly too low, and misses). Without Au and Ag r²SCAN+rVV10's error is 32%, which would miss. The 31 on bare oxides and graphite were 18% off, which passes (rev-vdW-DF2 was 29% off, and misses). The 20 prefactors of desorption were 1.5 decades off, mostly too high, which only just passes, but is no better than guessing one value for all. The 16 free-energy barriers to a first reaction on metals were 26% off, mostly too low, which misses (rev-vdW-DF2 was 26% off, mostly too low, and misses). The 14 free-energy barriers to a layer's decomposition on metals were 51% off, mostly too high, which misses, and is no better than guessing one value for all (rev-vdW-DF2 was 50% off, and misses). The worst was four times too high, in a perfect layer that left its fragments no free site, and 3 more layers gave no value. The 10 chances that a precursor reacts at a collision were 4.2 decades off, too high in 8, which misses, and is no better than guessing one value for all (rev-vdW-DF2 was 4.0 decades off, too high in 8, and misses). About half of those references are our estimates from the dose that saturates a face, whereas the calculation is for its best site. The 12 chances that H₂ or CH₄ reacts at a collision with a metal were 1.6 decades off, too high in 12, which passes (rev-vdW-DF2 was 1.0 decades off, too high in 10, and passes). The 43 full layers' densities were 27% off, which misses. On metals the outcome was right for 42 of 43 molecules that react on heating, and 18 of 27 that leave whole, which misses. Another 5 of its slowest cases hadn't ended. No rate was checked for a precursor of Mo, Ru or Hf, on a native oxide, or for any precursor on a layer. The Si₃N₄ slab isn't in its lowest form. The values here count from the slab as it was prepared, unless they say otherwise.", "definitions": "Energies are electronic ones, in eV, with no zero-point term. A binding energy, a top and a reaction energy count from the surface and the molecule apart, and are negative where they lie lower. A reaction's top is its highest saddle, or what stands in for one, and its products may lie higher still. Its barrier is that top above the whole molecule's bound state, as it's given. No barrier was searched between that state and the gas or a path's start, so the desorption barrier is taken as the binding's size. A reaction's values are those of the site where its path was followed, and its product may lie lower at another. A table of the fastest reaction's rates takes each method's own fastest at each temperature. But on a layer each reaction's way in from the gas was followed too, and gives the top where it's the harder step. A layer's loss counts from the intact layer, with any co-reactant apart. It's that of one of the better-held molecules, so a weaker one may go sooner, and the last ones later. A method that has no value for it is given r²SCAN+rVV10's in the fates. Those and the uptakes are a freshly dosed layer's, before any co-reactant. A star marks what is bound to the surface, and ·H a molecule or ligand that has taken up a hydrogen.", "rates": {"about": "Rates are by transition-state theory, from each named method's energies on r²SCAN+rVV10's structures, with a value for each temperature. The spread is the range of the methods' logarithms. rev-vdW-DF2 and optB88-vdW are close kin, so their agreement shows little. Gases are ideal, with their translation, rigid rotation, symmetry number and spin. Calculated vibrations are r²SCAN+rVV10's harmonic ones, of the whole molecule and of the surface's light atoms that it engages. A small imaginary one counts as real, and any under 50 cm⁻¹ is raised to that. Vibrations from the clean face are r²SCAN+rVV10's harmonic ones for the same sort of state without the inhibitor, so they leave out any entropy that crowding takes. Estimated vibrations come from a rule of ours, which turns a gas's rigid motions into soft vibrations and is fitted to calculated ones, so their prefactors are only typical ones. On 919 calculated states, most of them outside that fit, it misses the free energy's thermal part by 12% on average (about 13-fold in a rate at 280 °C), and by far more with bulky ligands, so it's shifted to match a like calculated state where there is one. Every site is taken to cover 0.2 nm², to match the calculated one, to ignore its neighbours and to trap each molecule that strikes it while it's empty. Desorption follows from that by detailed balance. “At once” marks a constant over kT/h, about 10¹³ s⁻¹, where this theory fails and no spread is given. A reaction's rate is how fast an unreacted site is converted for good, if that were its only reaction. A product can fall back until its by-product leaves, or until a further step uses it up, which is assumed to take a second. Only the time that a site spends unreacted is counted, so a rate can exceed that step's. A layer's group that leaves as a molecule counts as lost only once it's in the gas. An H atom that splits off an arriving molecule on a metal is assumed not to return. The rate includes the wait for a molecule, so it can't exceed the collisions, and methods that all reach that limit may still differ on the barrier. Tunnelling, other conformers and a weakly bound molecule's free gliding are left out, so the spread isn't the whole error. These are single steps on an ideal face, and not rates of growth.", "celsius": [150, 250, 350], "pressures_Pa": {"precursor": 10, "inhibitor": 100, "co-reactant": 100}}, "surfaces": {"W(110)": {"is": "bare W(110)", "work_function_eV": {"r²SCAN+rVV10": 4.99}}, "Si₃N₄": {"is": "amorphous Si₃N₄ with 4.3 NH₂ and 4.3 NH per nm²", "note": "This is one patch of 1.2 nm² of one glass, whose sites differ from each other and from other patches'. Its top has tetrahedra that share an edge, which may be unusually reactive.", "slab's_band_edges_from_the_vacuum_eV": {"r²SCAN+rVV10": {"highest_filled": -4.53, "lowest_empty": -0.76}, "HSE06-D3(BJ)": {"highest_filled": -5.15, "lowest_empty": -0.75}}}}, "precursor_on_the_clean_surfaces": {"W(110)": {"cell": "1.13 nm², 64 atoms before the gas, 3×3 k-points and 510 eV", "whole_molecule": {"held_by": "4 bonds between its Hf and the face's W and 8 bonds between its I and the face's W", "shortest_distances_Å": {"its Hf to the face's W": 2.75, "its I to the face's W": 2.88}, "its_most_stretched_bond": "Hf–I, by 20%", "bader_charge_of_the_bound_molecule_e": -0.61, "binding_energy_eV": {"r²SCAN+rVV10": -5.53, "rev-vdW-DF2": -4.93, "optB88-vdW": -4.64, "spread": "0.89 eV (16%)"}, "vibrations": "calculated", "desorption": {"log10_prefactor_per_second_at_250_C": 18.0, "log10_rate_constant_per_second": {"r²SCAN+rVV10": [-46.6, -34.3, -25.9], "rev-vdW-DF2": [-39.4, -28.4, -21.0], "optB88-vdW": [-36.0, -25.7, -18.7], "spread": [10.6, 8.6, 7.2]}}}, "fastest_reaction_by_r²SCAN+rVV10_at_250_C": {"equation": "HfI₄ → HfI₃* + I*", "doubts": ["Some of these results are doubtful; see the notes after them."], "sort": "scission of its Hf–I bond", "lengths_at_its_top_Å": {"Hf–I, parting": 4.06}, "bader_charge_of_the_gas's_atoms_at_its_end_e": -0.66, "reaction_energy_eV": {"r²SCAN+rVV10": -5.5, "rev-vdW-DF2": -4.94, "optB88-vdW": -4.68, "spread": "0.82 eV (15%)"}, "vibrations": "calculated", "log10_prefactor_per_second_at_250_C": 12.3, "notes_on_the_results": {"doubts": ["By r²SCAN+rVV10 at 250 °C its product mostly falls back, so its rate rests on the assumed further step, and would be higher if that is quicker, as when its parts move apart on the metal or one of them desorbs."]}}}, "Si₃N₄": {"cell": "1.16 nm², 105 atoms before the gas, 1×1 k-points and 510 eV", "doubts": ["Some of these results are doubtful; see the notes after them."], "whole_molecule": {"held_by": "1 bond between its Hf and the face's N and 3 hydrogen bonds between its I and the face's H", "shortest_distances_Å": {"its Hf to the face's N": 1.97, "its I to the face's H": 2.56}, "its_most_stretched_bond": "Hf–I, by 9%", "bader_charge_of_the_bound_molecule_e": -0.25, "binding_energy_eV": {"r²SCAN+rVV10": -2.29, "rev-vdW-DF2": -2.05, "optB88-vdW": -2.28, "HSE06-D3(BJ)": -2.91, "ωB97M-V": -2.55, "spread": "0.86 eV (38%)"}, "vibrations": "calculated", "desorption": {"log10_prefactor_per_second_at_250_C": 18.4, "log10_rate_constant_per_second": {"rev-vdW-DF2": [-4.4, 0.0, 2.9], "optB88-vdW": [-7.1, -2.2, 1.1], "HSE06-D3(BJ)": [-14.6, -8.3, -4.0], "ωB97M-V": [-10.3, -4.8, -1.1]}}}, "fastest_reaction_by_r²SCAN+rVV10_at_250_C": {"equation": "N–H* + HfI₄ → N–HfI₃* + HI", "sort": "exchange of its I with the face's N–H", "lengths_at_its_top_Å": {"N–H, parting": 1.02, "Hf–I, parting": 3.71, "Hf–N, forming": 2.33}, "reaction_energy_with_the_by_product_in_the_gas_eV": {"r²SCAN+rVV10": -1.03, "rev-vdW-DF2": -0.84, "optB88-vdW": -0.98, "HSE06-D3(BJ)": -1.37, "ωB97M-V": -1.33, "spread": "0.53 eV (51%)"}, "desorption_barrier_of_the_by_product_eV": {"r²SCAN+rVV10": 1.01, "rev-vdW-DF2": 0.91, "optB88-vdW": 0.98, "HSE06-D3(BJ)": 1.17, "ωB97M-V": 0.97, "spread": "0.26 eV (26%)"}, "vibrations": "calculated", "log10_prefactor_per_second_at_250_C": 11.8, "notes_on_the_results": {"doubts": ["Bonds other than its own changed too, and the energies include that.", "At its path's end the HI has given its proton to another atom, so its desorption energy includes its forming again."]}}, "other_reactions": [{"equation": "HfI₄ → HfI₃* + I*", "doubts": ["Some of these results are doubtful; see the notes after them."], "r²SCAN+rVV10": {"reaction_energy_eV": -2.17}, "notes_on_the_results": {"doubts": ["Its saddle is very loose, or another motion's."]}}], "notes_on_the_results": {"doubts": ["One of the face's protons moved to, or well towards, another atom under the bound molecule. The binding includes that, and no barrier to it was searched for."]}}}, "inhibitor_on_the_clean_surfaces": {"W(110)": {"cell": "1.13 nm², 64 atoms before the gas, 3×3 k-points and 510 eV", "whole_molecule": {"held_by": "1 bond between its N and the face's W", "shortest_distances_Å": {"its N to the face's W": 2.41}, "its_most_stretched_bond": "Si–N, by 6%", "bader_charge_of_the_bound_molecule_e": -0.08, "binding_energy_eV": {"r²SCAN+rVV10": -1.38, "rev-vdW-DF2": -1.11, "optB88-vdW": -1.14, "spread": "0.27 eV (20%)"}, "vibrations": "calculated", "desorption": {"log10_prefactor_per_second_at_250_C": 19.1, "log10_rate_constant_per_second": {"r²SCAN+rVV10": [3.1, 6.2, 8.3], "rev-vdW-DF2": [6.4, 8.8, 10.5], "optB88-vdW": [6.1, 8.6, 10.2], "spread": [3.3, 2.6, 2.2]}}}, "fastest_reaction_by_r²SCAN+rVV10_at_250_C": {"equation": "SiMe₃(NMe₂) → C₅H₁₄NSi* + H*, by C–H scission", "doubts": ["Some of these results are doubtful; see the notes after them."], "sort": "scission of one of its C–H bonds", "lengths_at_its_top_Å": {"C–H, parting": 1.39}, "bader_charge_of_the_gas's_atoms_at_its_end_e": -1.13, "reaction_energy_eV": {"r²SCAN+rVV10": -2.61, "rev-vdW-DF2": -2.16, "optB88-vdW": -2.03, "spread": "0.58 eV (22%)"}, "vibrations": "calculated", "log10_prefactor_per_second_at_250_C": 12.1, "notes_on_the_results": {"doubts": ["Its reaction energy is that of a lower form of the product, to which no way was calculated."]}}, "other_reactions": [{"equation": "SiMe₃(NMe₂) → SiMe₃* + NMe₂*", "doubts": ["Some of these results are doubtful; see the notes after them."], "r²SCAN+rVV10": {"reaction_energy_eV": -2.57}, "notes_on_the_results": {"doubts": ["No path was found.", "On its path the molecule comes near its periodic image, so the values include that contact."]}}]}, "Si₃N₄": {"cell": "1.16 nm², 105 atoms before the gas, 1×1 k-points and 510 eV", "whole_molecule": {"held_by": "1 hydrogen bond between its N and the face's H", "shortest_distances_Å": {"its N to the face's H": 2.12}, "bader_charge_of_the_bound_molecule_e": 0.01, "binding_energy_eV": {"r²SCAN+rVV10": -0.71, "rev-vdW-DF2": -0.63, "optB88-vdW": -0.85, "HSE06-D3(BJ)": -0.76, "ωB97M-V": -0.79, "spread": "0.22 eV (31%)"}, "vibrations": "calculated", "desorption": {"log10_prefactor_per_second_at_250_C": 17.7, "log10_rate_constant_per_second": {"r²SCAN+rVV10": [10.6, 12.0, 12.9], "rev-vdW-DF2": [11.5, 12.8, "at once"], "optB88-vdW": [9.0, 10.7, 11.8], "HSE06-D3(BJ)": [10.0, 11.5, 12.5], "ωB97M-V": [9.7, 11.3, 12.3], "spread": [2.5, 2.1, null]}}}, "fastest_reaction_by_r²SCAN+rVV10_at_250_C": {"equation": "N–H* + SiMe₃(NMe₂) → N–SiMe₃* + HNMe₂", "sort": "exchange of its NMe₂ with the face's N–H", "lengths_at_its_top_Å": {"N–H, parting": 1.58, "H–N, forming": 1.1, "Si–N, forming": 2.41}, "reaction_energy_with_the_by_product_in_the_gas_eV": {"r²SCAN+rVV10": -0.42, "rev-vdW-DF2": -0.34, "optB88-vdW": -0.43, "HSE06-D3(BJ)": -0.54, "ωB97M-V": -0.44, "spread": "0.20 eV (48%)"}, "desorption_barrier_of_the_by_product_eV": {"r²SCAN+rVV10": 0.5, "rev-vdW-DF2": 0.45, "optB88-vdW": 0.59, "HSE06-D3(BJ)": 0.53, "ωB97M-V": 0.55, "spread": "0.14 eV (28%)"}, "vibrations": "calculated", "log10_prefactor_per_second_at_250_C": 11.4}}}, "inhibitor_layers": {"W(110)": {"form": "a layer of SiC₅H₁₄N from SiMe₃(NMe₂), held by C–W and N–W bonds (SiMe₃(NMe₂) → SiC₅H₁₄N* + ½ H₂)", "molecules_in_the_cell": 3, "molecules_per_nm2": 2.0, "height_Å": 5.4, "bonds_to_the_face": {"Si–W": {"for_each_molecule": 0.3, "mean_Å": 3.18}, "C–W": {"for_each_molecule": 2.3, "mean_Å": 2.36}, "N–W": {"for_each_molecule": 1.0, "mean_Å": 2.4}}, "share_of_the_face_hidden_from_above": 0.84, "widest_opening_from_above_Å": 1.4, "widest_opening_with_one_missing_Å": 7.0, "energy_of_adding_the_first_eV": {"r²SCAN+rVV10": -1.63, "rev-vdW-DF2": -1.39, "optB88-vdW": -1.34, "spread": "0.29 eV (18%)"}, "loss_by_heat": {"equation": "C₅H₁₄NSi* → CH₂* + C₄H₁₂NSi*", "doubts": ["Only the scission of one of each molecule's Si–C bonds was searched. Its other bonds may part far sooner.", "Some of these results are doubtful; see the notes after them."], "reaction_energy_eV": {"r²SCAN+rVV10": -0.3, "rev-vdW-DF2": -0.24, "optB88-vdW": -0.12, "spread": "0.18 eV (60%)"}, "vibrations": "calculated and estimated", "log10_rate_of_crossing_its_top_per_molecule_per_second": {"r²SCAN+rVV10": [10.7, 11.0, 11.3], "rev-vdW-DF2": [10.5, 10.9, 11.1], "optB88-vdW": [9.7, 10.2, 10.6], "spread": [1.0, 0.8, 0.7]}, "notes_on_the_results": {"doubts": ["By r²SCAN+rVV10 at 250 °C its product mostly falls back, so its rate of crossing is an upper limit on its decomposing by this path.", "In C₅H₁₄NSi* → CH₂* + C₄H₁₂NSi* nothing was followed to the gas. Its products lie where the path ended, which may be far above their lowest places. So the molecule may decompose nearly as fast as it crosses that top."]}}, "loss_by_H₂O": {"equation": "C₅H₁₄NSi* + H₂O → SiMe₃(NMe₂) + OH*", "doubts": ["Some of these results are doubtful; see the notes after them."], "reaction_energy_with_the_by_product_in_the_gas_eV": {"r²SCAN+rVV10": 0.43, "rev-vdW-DF2": 0.32, "optB88-vdW": 0.3, "spread": "0.13 eV (30%)"}, "the_same_with_the_product_settled_to_a_lower_form_which_the_rates_do_not_use_eV": {"r²SCAN+rVV10": 0.1, "rev-vdW-DF2": 0.02, "optB88-vdW": 0.02, "spread": "0.08 eV (80%)"}, "vibrations": "calculated", "log10_rate_per_molecule_per_second": {"r²SCAN+rVV10": [-1.4, -0.8, -0.4], "rev-vdW-DF2": [-1.6, -1.0, -0.5], "optB88-vdW": [-0.6, -0.1, 0.2], "spread": [1.0, 0.9, 0.7]}, "notes_on_the_results": {"doubts": ["The layer is crowded, in that its weakest molecule gains 0.3 eV less than a lone one in r²SCAN+rVV10. Any one molecule's loss can relieve that, so a fast loss may only thin the layer."]}}}, "Si₃N₄": {"no_layer": "No layer was built, since by r²SCAN+rVV10 the whole molecule leaves within a second even at 100 °C, and no reaction that was found would leave a lasting product within an hour at 1 kPa and up to 400 °C."}}, "precursor_on_a_full_layer": {"W(110)": {"note": "These take the layer as given, though r²SCAN+rVV10 doesn't show it to stay at 150 or 250 or 350 °C.", "cell": "1.48 nm², with 147 atoms in the slab and its layer, 2×2 k-points and a cutoff of 510 eV", "whole_molecule": {"held_by": "no bond or hydrogen bond, going by distances", "shortest_distances_Å": {"its I to an inhibitor's H": 3.14}, "height_of_its_Hf_above_the_undisturbed_layer's_highest_heavy_atom_Å": 2.6, "bader_charge_of_the_bound_molecule_e": -0.13, "binding_energy_eV": {"r²SCAN+rVV10": -0.46, "rev-vdW-DF2": -0.41, "optB88-vdW": -0.63, "spread": "0.22 eV (48%)"}, "vibrations": "estimated", "desorption": {"log10_rate_constant_per_second": {"r²SCAN+rVV10": ["at once", "at once", "at once"], "rev-vdW-DF2": ["at once", "at once", "at once"], "optB88-vdW": [11.6, 12.8, "at once"]}}}, "other_reactions": [{"equation": "[C₅H₁₄NSi]* + HfI₄ → I* + [C₅H₁₄NSi]HfI₃*, where the inhibitor's group is in square brackets", "r²SCAN+rVV10": {"reaction_energy_eV": -0.56}, "notes_on_the_results": {"doubts": ["At 250 °C its product mostly falls back."]}}]}}, "precursor_on_a_layer_with_one_molecule_missing": {"W(110)": {"note": "These take the layer as given, though r²SCAN+rVV10 doesn't show it to stay at 150 or 250 or 350 °C.", "cell": "1.48 nm², with 126 atoms in the slab and its layer, 2×2 k-points and a cutoff of 510 eV", "whole_molecule": {"held_by": "bonding of its Hf to the face's W and bonding of its I to the face's W", "shortest_distances_Å": {"its I to the face's W": 2.84, "its Hf to the face's W": 2.73}, "height_of_its_Hf_above_the_undisturbed_layer's_highest_heavy_atom_Å": -2.6, "bader_charge_of_the_bound_molecule_e": -0.72, "binding_energy_eV": {"r²SCAN+rVV10": -4.85, "rev-vdW-DF2": -4.31, "optB88-vdW": -4.14, "spread": "0.71 eV (15%)"}, "vibrations": "estimated", "desorption": {"log10_prefactor_per_second_at_250_C": 18.8, "log10_rate_constant_per_second": {"r²SCAN+rVV10": [-38.2, -27.3, -19.9], "rev-vdW-DF2": [-31.8, -22.1, -15.5], "optB88-vdW": [-29.8, -20.5, -14.2], "spread": [8.4, 6.8, 5.7]}}}, "reactions": "No further reaction was searched, since in the learned potential the precursor reacts freely with the face itself. The products of scission of its Hf–I bond didn't keep their bonds as DFT relaxed them."}}, "comparison": {"about": "These are calculated steps on ideal slabs, and no forecast of whether or where a film grows, even where the methods agree. A rule that we built on such steps called 22 of 50 published cases of selective deposition rightly (44%), where always saying “no selectivity” gets 25. What follows comes from the same states as the rates above. The precursor's uptake is how often an empty site gains it for at least a second. Where the bound molecule stays that long, every collision is assumed to count, less any that a calculated saddle before that state turns back. Otherwise it's the collisions times the chance of its likeliest reaction that leaves its central atom there. It has a range where a product can fall back or carry that atom off, or where the whole molecule, if it ignored its neighbours, would fill most sites but leaves within a second, as the further step that uses that state up takes a second or no time. Where r²SCAN+rVV10 has a by-product leave within that second, its calculated exit is the further step, and gives no range. By our own criterion the inhibitor stays where a lone molecule takes the layer's form within 100 s at 100 Pa, and then can't return to the gas within a second. A form that loses an H to a metal, or an acidic one to a bare metallic nitride's N or a metal's adsorbed O (whose hop to the metal is assumed), stays instead unless it's over 0.2 eV uphill in free energy, with that H adsorbed or gone as H₂ at 0.1 Pa, and always where we lack the H's energy. The layer is then taken to be complete, unless heat removes one of its molecules, or takes one over the top of a scission on a metal (other than a β hydrogen's), within a second, which may only thin it, and the precursor then has no rate. Nor has it where a form that wouldn't last crosses such a top, or loses one of two fragments other than H, sooner than it returns to the gas. Otherwise, where no form stays the surface is taken to be clean, though a few molecules may still break there, and where only another form does, whose layer wasn't calculated, the precursor has no rate. A layer is full by our own cut-off on what a further molecule gains, and a missing molecule's site is as it was before the inhibitor came. Further bonds, cross-links and reactions of a molecule's leftover ligands are left out, and only a few sorts of loss were searched. A form that has given off a by-product is assumed not to return, though on a hydroxylated oxide it might, by taking a neighbouring OH's proton.", "the_inhibitor's_fate": {"W(110)": {"note": "These leave out a possible way of decomposing, which wasn't searched.", "r²SCAN+rVV10": ["thins or decomposes", "thins or decomposes", "thins or decomposes"], "rev-vdW-DF2": ["thins or decomposes", "thins or decomposes", "thins or decomposes"], "optB88-vdW": ["thins or decomposes", "thins or decomposes", "thins or decomposes"]}, "Si₃N₄": {"r²SCAN+rVV10": ["reacts too slowly to stay", "reacts too slowly to stay", "reacts too slowly to stay"], "rev-vdW-DF2": ["reacts too slowly to stay", "reacts too slowly to stay", "reacts too slowly to stay"], "optB88-vdW": ["reacts too slowly to stay", "reacts too slowly to stay", "reacts too slowly to stay"], "HSE06-D3(BJ)": ["reacts too slowly to stay", "reacts too slowly to stay", "reacts too slowly to stay"], "ωB97M-V": ["reacts too slowly to stay", "reacts too slowly to stay", "reacts too slowly to stay"]}}, "log10_of_the_precursor's_uptake_on_W(110)_over_that_on_Si₃N₄": {"without the inhibitor": {"r²SCAN+rVV10": [0.0, 0.0, 0.0], "rev-vdW-DF2": [0.0, 0.0, 0.0], "optB88-vdW": [0.0, 0.0, 0.0], "spread": [0.0, 0.0, 0.0]}}, "at_250_C": {"the inhibitor": "By r²SCAN+rVV10, on W(110) the inhibitor thins or decomposes, and on Si₃N₄ it reacts too slowly to stay. On W(110) heat breaks up a better-held molecule of the layer in very roughly 10^-11 s (C₅H₁₄NSi* → CH₂* + C₄H₁₂NSi*, -0.3 eV), though its fragments may rejoin. What that leaves can differ from the calculated gap. On W(110) H₂O removes a better-held molecule of the layer in about 10^1 s (C₅H₁₄NSi* + H₂O → SiMe₃(NMe₂) + OH*, +0.4 eV), which may only thin it, as it's crowded. What that leaves can differ from the calculated gap.", "without the inhibitor": "By r²SCAN+rVV10, on W(110) the precursor binds by 5.5 eV and stays, and is assumed to be taken up at every collision, which is an upper limit, as any barrier on its way in is left out. On Si₃N₄ the precursor binds by 2.3 eV and stays, and is assumed to be taken up at every collision, which is an upper limit, as any barrier on its way in is left out. Its calculated uptake is within tenfold on the two by all 3 methods. It's over 1 s⁻¹ on both by all 3 methods."}}, "run_times": {"about": "Measured hours of all the calculations that this pair draws on, most of which other records share. A card is a GPU.", "programs": ["dft", "dft", "PET-MAD-S 1.6.0", "simple-dftd3 1.7"], "r²SCAN+rVV10": {"core_hours": 1176.0}, "rev-vdW-DF2": {"core_hours": 118.7}, "optB88-vdW": {"core_hours": 122.4}, "HSE06-D3(BJ)": {"core_hours": 0.08, "card_hours": 0.08}, "ωB97M-V": {"core_hours": 0.21, "card_hours": 0.15}, "searches, and other runs": {"core_hours": 284.86, "card_hours": 0.15}}}